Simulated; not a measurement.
{"material": "amorphous Si₇₀Zn₃₀ oxide", "nominal_atomic_percent": {"O": 62.96, "Si": 25.93, "Zn": 11.11}, "how_its_cells_were_made": "The learned potential PET-MAD-S 1.6 cooled 6 melts of about 100 atoms (starting temperature 3900 to 4500 K) at 85 to 99 K/ps, with its pressure corrected to DFT's, to 45% of their starting temperature, and then to 300 K in a few ps. VASP, in r²SCAN+rVV10 without spin, then relaxed each glass's atoms and volume at 0 K. Springs kept the hot anions from pairing. So fast a quench leaves more disorder than a real glass has, and the composition may really crystallise or unmix.", "cells": 6, "density": {"method": "The volume that VASP's r²SCAN+rVV10 gave after the learned potential's quench.", "known_error": "It was 4% from the measured density (root mean square) in 45 oxide glasses and dense films.", "g_per_cm3": 2.89}, "thermal_conductivity": {"method": "Calculated by the harmonic theory of Allen and Feldman, in r²SCAN+rVV10 without spin, by our plane-wave PAW DFT code. That relaxed each cell's atoms again at its volume, to 0.003 eV/Å, and found its force constants by perturbation theory, at 500 eV and Γ. They were interpolated to 4×4×4 wavevectors, with the long-ranged forces of the Born charges. A mode's diffusivity sums its couplings to the others by the heat flux, and we gave that sum's delta function a Gaussian's standard deviation of 1.3 to 1.4 meV, which is four spacings of the lower half of the modes. The modes have Bose–Einstein statistics, and the structure is frozen at every temperature. Anharmonicity, the long free paths of sound waves, any electrons' heat and a film's interfaces are left out.", "known_error": "It usually reads low, and it failed its check on films. For about 55 bulk oxide glasses at room temperature, it gave a median 0.8 of the measured value, and 0.65 to 1.1 for eight in ten. About a quarter of those were measured as diffusivities, which we multiplied by our own heat capacities. For 19 oxide and nitride films the median was 0.8 too, but that range was 0.5 to 1.6, and it predicted the changes between one laboratory's films no better than assuming none. In–Zn and In–Ga–Zn oxides read 0.45 to 0.75, and no oxide of Hf or Zr could be checked. Other temperatures are nearly unchecked, and the cold values can be much lower still, as Si₃N₄'s was at 100 K.", "numerical_tests": "In tests on three to fourteen oxide cells each, other k-points, a higher cutoff or HSE06 moved the value at 300 K by under 2%. Twice the atoms moved Al₂O₃'s by 2%, and SiO₂'s by −1 ± 8%. VASP's force constants, with our own sum, agreed within 3% in two cells.", "at_300_k_w_per_m_k": 0.713, "its_standard_error_over_the_cells": 0.02, "by_cell_at_300_k_w_per_m_k": {"1": 0.761, "2": 0.65, "3": 0.664, "4": 0.696, "5": 0.748, "6": 0.757}, "thermal_diffusivity_at_300_k_mm2_per_s": 0.383, "by_temperature_w_per_m_k": {"100 K": 0.389, "150 K": 0.515, "200 K": 0.602, "250 K": 0.665, "300 K": 0.713, "400 K": 0.779, "500 K": 0.822, "600 K": 0.85}}, "minimum_thermal_conductivity": {"method": "Cahill and Pohl's formula, for comparison, with the speeds of sound from Voigt's averages of VASP's r²SCAN+rVV10 elastic constants. For those a learned potential proposed how the ions follow a strain.", "known_error": "For about 75 oxides and nitrides, the value at 300 K was a median 1.0 times the measured one, and 0.7 to 1.6 for eight in ten. Such cells' Young's moduli average about a fifth under the measured ones, so the speeds are probably a tenth low.", "longitudinal_and_transverse_speeds_km_per_s": [5.07, 2.86], "at_300_k_w_per_m_k": 0.92, "at_high_temperature_w_per_m_k": 1.0}, "thermodynamics": {"method": "Our harmonic sums over the same r²SCAN+rVV10 modes of our DFT code, at constant volume.", "known_error": "They weren't checked against measurements. They leave out anharmonicity, expansion, the glass transition and the configurational entropy.", "heat_capacity_j_per_g_k": {"100 K": 0.262, "150 K": 0.387, "200 K": 0.489, "250 K": 0.574, "300 K": 0.644, "400 K": 0.749, "500 K": 0.82, "600 K": 0.867}, "vibrational_entropy_at_300_k_j_per_k_and_mole_of_atoms": 16.6, "zero_point_energy_mev_per_atom": 94.0}, "vibrations": {"method": "Our sums over the same harmonic r²SCAN+rVV10 modes and Allen–Feldman diffusivities of our DFT code, with the cells pooled. A participation ratio is 1 where all atoms share a mode's energy equally.", "known_error": "They weren't checked against measurements. In four cells of various glasses, VASP's wavenumbers agreed within about 5 cm⁻¹ (root mean square). So small a cell describes the lowest band poorly, and overstates a localised mode's participation ratio.", "columns": ["per cent of the modes", "their mean diffusivity in mm²/s", "per cent of the conductivity at 300 K", "their mean participation ratio at Γ", "per cent of the infrared intensity at Γ, by the Born charges of every cell"], "by_wavenumber_per_cm": {"0 to 100": [9.0, 0.629, 23.1, 0.25, 0.4], "100 to 200": [14.5, 0.53, 30.2, 0.39, 1.5], "200 to 300": [11.7, 0.393, 16.8, 0.43, 2.1], "300 to 400": [11.9, 0.314, 12.2, 0.44, 3.9], "400 to 500": [11.2, 0.247, 7.9, 0.39, 9.0], "500 to 600": [7.1, 0.186, 3.2, 0.27, 5.5], "600 to 700": [5.1, 0.208, 2.0, 0.27, 4.5], "700 to 800": [5.2, 0.218, 1.7, 0.26, 4.3], "800 to 900": [5.1, 0.103, 0.7, 0.16, 7.7], "900 to 1000": [4.9, 0.093, 0.4, 0.1, 16.5], "1000 to 1100": [7.8, 0.179, 1.0, 0.18, 29.9], "1100 to 1200": [5.5, 0.257, 0.7, 0.16, 13.1], "1200 to 1300": [0.9, 0.137, 0.1, 0.06, 1.8]}}, "dielectric_response": {"method": "Perturbation theory in r²SCAN+rVV10 by our DFT code, on a shifted 2×2×2 mesh, with the ions' part from the harmonic modes at Γ. One soft mode can dominate that part in a cell, so these are medians over every cell.", "known_error": "These weren't themselves checked against measurements. In 356 oxide cells both constants were a median 2% above those of a method in VASP, whose static constant erred by about 25% against measured oxides. That one was 1.6 to 1.8 times too high for five of nine films with much La or Zr, and only 0.4 to 0.6 of the four highest measured constants, those of Nb₂O₅, SrTa₂O₆, LaLuO₃ and a bismuth borate.", "electronic_dielectric_constant": 2.44, "static_dielectric_constant": 5.57, "mean_born_charges_e": {"O": -1.65, "Si": 3.19, "Zn": 1.96}}, "run_times": ["r²SCAN+rVV10 relaxation, perturbation theory with a field and Allen–Feldman sums in our DFT code, 6 runs (100 to 102 atoms): 468 to 566 s each on 16 vCPUs (AMD EPYC)."]}